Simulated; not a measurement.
{"formula": "In3Te4", "space_group": "R-3m", "property": "pair of antisites", "of": {"defect": "In and Te on each other's sites", "charge": 0}, "method": {"name": "r²SCAN+rVV10 supercell, relaxed in a fixed cell", "program": "dft", "known_error": "It wasn't checked against measurement; in seven tests a larger cell changed it by up to 0.34 eV, and may change it by more where the two atoms aren't neighbours or leave their sites."}, "notes": ["Two nearby atoms of unlike elements, from among In and Te, were exchanged in a supercell of 49 atoms that repeats every 11.3 Å, and all atoms were relaxed in the fixed cell.", "An element's sites are numbered in the order in which the structure lists them.", "The values leave out spin–orbit coupling."], "structure": {"cell": {"a": 4.279, "c": 41.023}, "sites": [["In", "3a", 0, 0, 0], ["In", "6c", 0, 0, 0.4257], ["Te", "6c", 0, 0, 0.1279], ["Te", "6c", 0, 0, 0.2907]], "relaxed_in": "r²SCAN+rVV10", "starting_structure": "a calculated one from the Materials Project"}, "values": {"energy_to_exchange_two_nearby_atoms_eV": 1.77}, "ground_state": {"method": "r²SCAN+rVV10", "program": "dft", "energy_above_hull_meV_per_atom": 23, "magnetic_order": "none"}, "notes_on_the_results": {"notes": ["The cheapest pair is In2–Te1 (2.87 Å), whose exchange takes 1.77 eV.", "The mean distance to the atoms that were nearest to each site goes from 3.04 to 3.27 Å with Te on In2's site (1 In and 5 Te, which end at 2.80 to 3.62 Å) and from 2.87 to 3.49 Å with In on Te1's site (1 Te and 2 In, which end at 3.27 to 3.89 Å). The distances that shorten by 0.4 Å or more, to under 3.6 Å, are 2 In–Te from 4.03 to 3.21 Å and 1 In–Te from 4.03 to 3.40 Å. One In atom moves by 1.0 Å.", "A learned potential (PET-OMat) gave DFT its first guesses, and found no other low minimum by pushing the atoms around this pair, leaving aside any in which it goes back. Also relaxed: In1–Te2 (3.03 Å), 0.31 eV higher; In2–Te2 (3.20 Å), 0.61 eV higher; In1–Te1 (5.25 Å), 0.69 eV higher."]}, "run_times": {"this_property": ["The learned potential PET-OMat, relaxations of a supercell with an antisite pair (49 atoms, 4 defect positions): 38 s on 16 vCPUs (AMD EPYC).", "r²SCAN+rVV10 relaxation in a fixed cell, 3 runs (49 atoms, 18 k-points): from 72 s (5 steps) to 3.1 min (10 steps) on 16 vCPUs (AMD EPYC), summing to 5.9 min.", "r²SCAN+rVV10 relaxation in a fixed cell, 2 runs (49 atoms, 18 k-points): 5 s (4 steps) and 7 s (7 steps) on one H100 GPU.", "r²SCAN+rVV10 single point, 2 runs: 28 s (7 atoms, 700 k-points) and 3.1 min (49 atoms, 100 k-points) on 16 vCPUs (AMD EPYC).", "r²SCAN+rVV10 single point (7 atoms, 126 k-points): 16 s on 4 vCPUs (Intel Xeon 6975P-C).", "r²SCAN+rVV10 single point (49 atoms, 100 k-points): 10 s on one H100 GPU.", "Together these used 2.7 vCPU-hours and 22 s of an H100.", "Its runs, timed or not, include those on the perfect crystal."]}}